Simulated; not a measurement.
{"formula": "InTaF6", "space_group": "Fm-3m", "property": "relaxed structure and formation energy", "method": {"name": "r²SCAN", "program": "dft", "known_error": "On oxides and halides in our tests, it missed measured formation enthalpies by 0.07 eV per atom and volumes by 1% on average. Its competing phases and elements may have used any of our builds. Put on one zero, their energies agreed within 0.13 meV per atom in nine of ten, but about one magnetic run in fifty ended in another state."}, "notes": ["A learned potential took the relaxation's first steps, and DFT finished it. No distortion of lower symmetry was looked for, except any that an order of spins or orbitals brings, so the crystal may be unstable against one.", "The values with spin–orbit coupling rest on a further run, with no atom moved. All the others leave it out.", "The hull is built from a list of measured and predicted phases of these elements, in the same method. Most of those were relaxed by a learned potential and then loosely by DFT, which in a few left the potential's cell as it was.", "In our tests the cohesive energies of 22 transition metals missed by 0.4 eV per atom on average, and a compound carries its elements' errors in proportion.", "The formation energy is relative to tetragonal In, bcc Ta and F₂ molecules.", "The gap of a halide in r²SCAN is typically 25 to 35% too narrow, by our tests.", "With spin–orbit coupling a gap in r²SCAN is usually too narrow, so it needn't be nearer the real one than the gap without."], "structure": {"cell": {"a": 9.369}, "sites": [["In", "4a", 0, 0, 0], ["Ta", "4b", 0.5, 0.5, 0.5], ["F", "24e", 0.2964, 0, 0]], "relaxed_in": "r²SCAN", "before_relaxation": {"source": "a calculated one, made by putting other elements into a structure from the Materials Project or the Crystallography Open Database and relaxing it with the learned potential PET-OMat", "space_group": "Fm-3m", "cell": {"a": 9.429}, "sites": [["In", "4a", 0, 0, 0], ["Ta", "4b", 0.5, 0.5, 0.5], ["F", "24e", 0.2955, 0, 0]]}}, "values": {"formation_energy_eV_per_atom": -3.104, "energy_above_hull_meV_per_atom": 27, "cohesive_energy_eV_per_atom": 5.06, "band_gap_eV": 4.1, "gap_is_direct": true, "least_direct_gap_eV": 4.1, "density_g_per_cm3": 3.31, "volume_Å3_per_atom": 25.7, "magnetic_order": "none", "formation_energy_with_spin_orbit_eV_per_atom": -3.1, "band_gap_with_spin_orbit_eV": 3.97, "least_direct_gap_with_spin_orbit_eV": 3.97, "dimensions_of_bonding": 3, "is_polar": false, "nearest_neighbours_Å": {"Ta–F": 1.91, "In–F": 2.78}, "neighbours": {"In": "6 F at 2.78 Å [InF₆ octahedron]", "Ta": "6 F at 1.91 Å [TaF₆ octahedron]", "F": "1 Ta at 1.91 Å and 1 In at 2.78 Å (Ta–F–In 180°)"}, "lowest_mixture_of_other_formulas": [{"formula": "TaF5", "space_group": "C2/m", "share_of_atoms": 0.75, "formation_energy_eV_per_atom": -3.468, "structure_is_from": "the Materials Project"}, {"formula": "InF2", "space_group": "C2/c", "share_of_atoms": 0.188, "formation_energy_eV_per_atom": -2.498, "structure_is_from": "Alexandria"}, {"formula": "In", "share_of_atoms": 0.062}], "energy_above_that_mixture_meV_per_atom": -35}, "notes_on_the_results": {"notes": ["Through its 6 F, In shares corners with 6 Ta. Through its 6 F, Ta shares corners with 6 In.", "The crystal lies 27 meV per atom above another structure of this formula, one built by analogy with a form of InTaCl₆, in space group P1. That structure has a formation energy of −3.132 eV per atom and 16.3 Å³ per atom, and is listed with 8 atoms in its primitive cell. On its own mesh of k-points, that structure's gap is 4.1 eV in r²SCAN.", "The relaxed crystal is itself among the listed phases, one from Alexandria.", "No moments survive from a start with parallel spins.", "The band gap is direct, at L."]}, "run_times": {"relaxation_and_ground_state": ["The learned potential PET-MAD, first guess at the structure, which DFT may not use (8 atoms): 15 s on 4 vCPUs (Intel Xeon).", "r²SCAN single point, 2 runs (8 atoms): 5 s (3×3×3 k-mesh) and 8 s (4×4×4 k-mesh, spin-polarised) on 4 vCPUs (AMD EPYC).", "r²SCAN relaxation, 2 runs (8 atoms): 10 s (4×4×4 k-mesh, 5 steps) and 10 s (6×6×6 k-mesh, 2 steps) on 4 vCPUs (AMD EPYC).", "r²SCAN single point with band energies, 3 runs (8 atoms, 4×4×4 k-mesh): from 5 s (bands at 12 k-points) to 8 s (bands at 32 k-points) on 4 vCPUs (AMD EPYC), summing to 20 s.", "r²SCAN+SOC single point with band energies (8 atoms, 3×3×3 k-mesh, bands at 6 k-points): 8 s on 4 vCPUs (AMD EPYC).", "r²SCAN+SOC single point with band energies (8 atoms, 3×3×3 k-mesh, with a search for the band edges over many further k-points): 5 s on 16 vCPUs (AMD EPYC).", "Together these used 6.4 vCPU-minutes."]}}